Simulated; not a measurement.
{"formula": "RaLuSi4N7", "space_group": "P6_3mc", "property": "spin–orbit splittings at the band edges", "method": {"name": "r²SCAN with spin–orbit coupling", "program": "dft", "known_error": "In our tests on 11 semiconductors with no atom heavier than tellurium, r²SCAN's split-off energies were typically 5% under the measured ones (in Carrier and Wei, arXiv:cond-mat/0403409), while its gaps are usually too narrow, and its spin splittings have had only one test against measurement (Sakano et al., arXiv:1205.3005)."}, "notes": ["The bands, and so the gap, were made self-consistent with spin–orbit coupling, with no atom moved.", "Coordinates of k are in the reciprocal axes of the conventional cell.", "The remaining notes are on the crystal's structure and ground state.", "Nearly all the compounds of Ra from which the hull is built are copies of like elements' compounds, so a missing competing phase is likelier than usual.", "The gap in r²SCAN is typically 20 to 30% too narrow, by our tests."], "structure": {"cell": {"a": 6.047, "c": 9.846}, "sites": [["Ra", "2b", "1/3", "2/3", 0], ["Lu", "2b", "1/3", "2/3", 0.3743], ["Si", "2a", 0, 0, 0.4522], ["Si", "6c", 0.1744, 0.8256, 0.6844], ["N", "2a", 0, 0, 0.2606], ["N", "6c", 0.1537, 0.8463, 0.5112], ["N", "6c", 0.4885, 0.5115, 0.7382]], "relaxed_in": "r²SCAN", "starting_structure": "a guess, made by putting other elements into another crystal's structure, with its cell estimated from like compounds, by learned potentials and a fit to DFT's volumes"}, "values": {"r²SCAN_gap_without_the_coupling_eV": 3.53, "r²SCAN_gap_with_the_coupling_eV": 3.53, "valence_top_at": "near k = (0.49, 0, 0)", "conduction_bottom_at": "Γ", "valence_spin_splitting_meV": 0, "valence_spin_splitting_coefficient_α_eV_Å": "under 0.05", "conduction_spin_splitting_meV": 0, "conduction_spin_splitting_coefficient_α_eV_Å": "under 0.05"}, "ground_state": {"method": "r²SCAN", "program": "dft", "energy_above_hull_meV_per_atom": 0, "magnetic_order": "none"}, "notes_on_the_results": {"notes": ["Without the coupling, neither edge is a threefold level that lies clear of the other bands, so no split-off energy is given.", "Spins at the valence edge: the band's two branches lie within 1 meV of each other. Near M they have no splitting that is linear in k, or one with a coefficient under 0.05 eV Å. The fit gives about 0.010, which is too small to be resolved here.", "Spins at the conduction edge: the band's two branches lie within 1 meV of each other. Near Γ they have no splitting that is linear in k, or one with a coefficient under 0.05 eV Å. The fit gives about 0.018, which is too small to be resolved here."]}, "run_times": {"this_property": ["r²SCAN+SOC single point with band energies (26 atoms, 48 k-points, with a search for the band edges over many further k-points): 3.2 min on 16 vCPUs (AMD EPYC)."]}}